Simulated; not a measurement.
{"formula": "Au14GeSb", "space_group": "Amm2", "property": "electric field gradients and quadrupole couplings", "method": {"name": "r²SCAN", "program": "dft", "known_error": "These runs use's own PAW data, which differ from the ground state's."}, "notes": ["The gradients are for atoms at rest. Vzz is the tensor's principal value of largest size. A coupling is the size of eQVzz/h, for the isotope's tabulated quadrupole moment Q (Stone, IAEA, INDC(NDS)-0833, 2021). A site's number counts its element's sites in the structure's order.", "Spin–orbit coupling is left out, which can move the gradients at and beside Au and Sb. In our tests it moved some heavy elements' by next to nothing, and Bi's in Bi₂Se₃ by over half."], "caution": "Some of these results are doubtful; see the notes after them.", "values": {"sites": {"Au1": {"Vzz_1e21_V_per_m2": -1.04, "asymmetry": 0.6, "Vzz_axis": "along a", "isotope": "197Au", "quadrupole_coupling_size_MHz": 13.8, "highest_NQR_line_MHz": 7.29}, "Au2": {"Vzz_1e21_V_per_m2": -1.57, "asymmetry": 0.04, "Vzz_axis": "along a", "isotope": "197Au", "quadrupole_coupling_size_MHz": 20.8, "highest_NQR_line_MHz": 10.4}, "Au3": {"Vzz_1e21_V_per_m2": 4.64, "asymmetry": 0.75, "Vzz_axis": "towards a neighbouring Sb", "isotope": "197Au", "quadrupole_coupling_size_MHz": 61.3, "highest_NQR_line_MHz": 33.4}, "Au4": {"Vzz_1e21_V_per_m2": 4.18, "asymmetry": 0.52, "Vzz_axis": "towards a neighbouring Ge", "isotope": "197Au", "quadrupole_coupling_size_MHz": 55.2, "highest_NQR_line_MHz": 28.8}, "Au5": {"Vzz_1e21_V_per_m2": -0.84, "asymmetry": 0.74, "Vzz_axis": "at 40° to its shortest bond (to Au)", "isotope": "197Au", "quadrupole_coupling_size_MHz": 11.1, "highest_NQR_line_MHz": 6.04}, "Au6": {"Vzz_1e21_V_per_m2": 7.91, "asymmetry": 0.7, "Vzz_axis": "along c", "isotope": "197Au", "quadrupole_coupling_size_MHz": 105, "highest_NQR_line_MHz": 56.4}, "Au7": {"Vzz_1e21_V_per_m2": 5.26, "asymmetry": 0.65, "Vzz_axis": "at 49° to its shortest bond (to Au)", "isotope": "197Au", "quadrupole_coupling_size_MHz": 69.6, "highest_NQR_line_MHz": 37.2}, "Ge": {"Vzz_1e21_V_per_m2": -0.68, "asymmetry": 0.1, "isotope": "73Ge", "quadrupole_coupling_size_MHz": 3.25, "highest_NQR_line_MHz": 0.541}, "Sb": {"Vzz_1e21_V_per_m2": -7.4, "asymmetry": 0.37, "isotope": "121Sb", "quadrupole_coupling_size_MHz": 97.1, "highest_NQR_line_MHz": 28.4}}}, "structure": {"cell": {"a": 9.628, "b": 5.926, "c": 10.124}, "sites": [["Au", "2a", 0, 0, 0.0009], ["Au", "2a", 0, 0, 0.5], ["Au", "4c", 0.2452, 0, 0.6684], ["Au", "4c", 0.2513, 0, 0.1671], ["Au", "4d", 0, 0.2476, 0.2488], ["Au", "4e", 0.5, 0.246, 0.7496], ["Au", "8f", 0.2458, 0.2471, 0.9171], ["Ge", "2b", 0.5, 0, 0.0073], ["Sb", "2b", 0.5, 0, 0.4963]], "relaxed_in": "r²SCAN", "starting_structure": "a calculated one from the Alexandria database"}, "ground_state": {"method": "r²SCAN", "program": "dft", "energy_above_hull_meV_per_atom": 84, "magnetic_order": "none"}, "notes_on_the_results": {"notes": ["At Au1, a coarser mesh of k-points changes the gradient by 7%.", "At Au2, a coarser mesh of k-points changes the gradient by 13%.", "At Au5, a coarser mesh of k-points changes the gradient by 14%.", "At Au6, a coarser mesh of k-points changes the gradient by 6%.", "By Löwdin's projections in the DFT code, Au3's d orbitals hold 9.77 electrons, and dxy + dx²−y² − (dxz + dyz)/2 − dz² is +0.02, with z along the axis of Vzz; Au6's d orbitals hold 9.72 electrons, and dxy + dx²−y² − (dxz + dyz)/2 − dz² is +0.05, with z along the axis of Vzz; Au7's d orbitals hold 9.75 electrons, and dxy + dx²−y² − (dxz + dyz)/2 − dz² is +0.02, with z along the axis of Vzz. These counts move charge from anions to cations, so they compare only between sites with like neighbours, and to about 0.03 electron. A positive imbalance makes Vzz more positive, but uneven p orbitals, which aren't counted, often outweigh it.", "The gradient at Au1, Au2, Au3, Au4, Au5, Au6 and Au7 is less sure than the known error says. Those of linear gold(I) were 11 to 38% too small, and those of square-planar gold(III) up to 1.9 mm/s off, most of all where the measured one is near zero.", "At Ge and Sb, a coarser mesh of k-points may change the gradient by up to a quarter, or by 0.04 × 10²¹ V/m² where it is small."]}, "run_times": {"this_property": ["r²SCAN single point with electric field gradients (16 atoms, 640 k-points): 3.4 min on 4 vCPUs (Intel Xeon).", "r²SCAN single point with electric field gradients on a coarser k-mesh as a check (16 atoms, 375 k-points): 3.0 min on 4 vCPUs (Intel Xeon).", "r²SCAN single point (16 atoms, 864 k-points): 1.8 min on 16 vCPUs (Intel Xeon).", "Together these used 55 vCPU-minutes."]}}